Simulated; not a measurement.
{"formula": "FePO4", "space_group": "Pnma", "property": "surface energy and band edges", "of": {"face": "(0 1 0)", "termination": "O, with FePO2 at 1.19 Å beneath it as cut"}, "method": {"name": "r²SCAN+U (U = 2.5 eV on Fe) on a slab, with HSE06 for the band edges that are marked so", "program": "dft", "known_error": "Magnets with a gap are untested, and on ten faces of other crystals ionisation energies were on average 0.8 eV too low in r²SCAN and 0.4 eV off in HSE06, and up to 1.7 and 1.1 too low. No slab in those tests had a U."}, "notes": ["The slab was started in the crystal's magnetic order, and no other was tried at the face.", "The band edges are the crystal's own, and leave out the face's states in the gap.", "The moments are sizes, for each element's outermost atoms, however deep those lie. Each is within a sphere whose radius is about 0.4 of its atom's shortest bond, so a change in that bond at the face changes the value by that alone.", "The cut breaks 8.4 Fe–O (2.04 Å) bonds per nm², for the two new faces together.", "With a U, the d or f electrons at a face may have several states, and no other was sought.", "The slab is bare and stoichiometric. A learned potential (PET-OMat) chose its cut and starting positions, from which r²SCAN+U relaxed it, with its middle held. A reconstruction may have been missed.", "The remaining notes are on the crystal's structure and ground state.", "In our tests on oxides, the gap in r²SCAN with a U missed measured ones by 0.5 eV on average, and was about as often too wide as too narrow.", "r²SCAN+U can choose the wrong magnetic order, or give one to a crystal that really has none."], "structure": {"cell": {"a": 9.852, "b": 5.815, "c": 4.807}, "sites": [["Fe", "4c", 0.2258, 0.25, 0.0437], ["P", "4c", 0.4055, 0.25, 0.5964], ["O", "4c", 0.0561, 0.25, 0.8407], ["O", "4c", 0.3811, 0.25, 0.2858], ["O", "8d", 0.1692, 0.5452, 0.2435]], "relaxed_in": "r²SCAN+U (U = 2.5 eV on Fe)", "starting_structure": "a measured one from the Crystallography Open Database", "slab": {"atoms": 72, "thickness_A": 17.4, "surface_cell": {"a": 4.81, "b": 9.85, "gamma": 90.0}}}, "values": {"surface_energy_J_per_m2": 0.44, "ionisation_energy_eV": 8.71, "electron_affinity_eV": 5.97, "ionisation_energy_hse06_eV": 9.56, "electron_affinity_hse06_eV": 5.71, "gap_at_face_eV": 2.58, "filled_surface_states_above_valence_top_eV": 0.17, "tensile_surface_stress_averaged_over_directions_N_per_m": -0.5, "outer_atoms_move_out_from_slab_middle_A": {"O": 0.02}, "moment_within_spheres_of_topmost_atoms_μB": {"Fe": 3.88}, "their_moment_within_spheres_in_the_crystal_μB": {"Fe": 3.97}}, "ground_state": {"method": "r²SCAN+U", "program": "dft", "energy_above_hull_meV_per_atom": 0, "magnetic_order": "antiferromagnetic"}, "run_times": {"this_property": ["The learned potential PET-OMat, first guess at the structure, which DFT may not use (24 atoms): 14 s on 4 vCPUs (AMD EPYC).", "The learned potential PET-OMat, screening and relaxations of candidate slabs, 4 runs: from 3.0 min (at most 96 atoms, 1 face) to 17 min (at most 96 atoms, 12 faces) on 16 vCPUs (AMD EPYC), summing to 30 min.", "r²SCAN+U relaxation in a fixed cell, 8 runs (spin-polarised, cell with vacuum): from 49 s (48 atoms, 8 k-points, 5 steps) to 6.5 min (96 atoms, 10 k-points, 9 steps) on 16 vCPUs (Intel Xeon), summing to 23 min.", "r²SCAN+U single point, 14 runs (spin-polarised): from 16 s (24 atoms, 75 k-points) to 4.1 min (120 atoms, 8 k-points, cell with vacuum) on 16 vCPUs (Intel Xeon), summing to 25 min.", "r²SCAN+U single point, 2 runs (24 atoms, spin-polarised): 57 s (50 k-points) and 65 s (48 k-points) on 4 vCPUs (Intel Xeon).", "r²SCAN+U single point with band energies, 4 runs (spin-polarised, cell with vacuum): from 3.1 min (72 atoms, 15 k-points, bands at 18 k-points) to 5.9 min (96 atoms, 18 k-points, bands at 22 k-points) on 16 vCPUs (Intel Xeon), summing to 20 min.", "r²SCAN+U single point with band energies (24 atoms, 32 k-points, bands at 1 k-point, spin-polarised): 29 s on 4 vCPUs (Intel Xeon).", "HSE06 single point (24 atoms, 32 k-points, spin-polarised): 50 s on 16 vCPUs (AMD EPYC).", "HSE06 single point, 4 runs (spin-polarised, cell with vacuum): from 3.6 min (48 atoms, 6 k-points) to 16 min (72 atoms, 8 k-points) on 16 vCPUs (Intel Xeon), summing to 35 min.", "Together these used 36 vCPU-hours.", "These runs were for 4 cuts of its faces together."]}}